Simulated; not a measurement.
{"formula": "CsCmW2O8", "space_group": "C2/c", "property": "refractive index and optical absorption", "method": {"name": "r²SCAN by independent particles, moved to HSE06's gap, without excitons, local fields, phonons or spin–orbit coupling", "program": "dft", "known_error": "We have no test on magnets, and in our tests on 54 other crystals with direct gaps over 1.2 eV, it missed the refractive index measured below the gap by 3% on average."}, "notes": ["Spin–orbit coupling, which is left out, narrows the band gap by an estimated 0.64 eV, and may move the onsets by as much.", "The onsets share the error of HSE06's gap. We have no test on such magnets, and in our tests on four magnetic dioxides of actinides HSE06 missed the measured gap by 0.3 eV on average.", "The remaining notes are on the crystal's structure and ground state.", "Rough estimates, from structures that learned potentials relaxed, put some other structures of this formula higher, and DFT didn't calculate them.", "Nearly all the compounds of Cm from which the hull is built are copies of like elements' compounds, so a missing competing phase is likelier than usual.", "In a wide-gap oxide of Ti, V, Nb, Ta, Mo or W, the gap in r²SCAN is typically 0 to 15% below the measured edge of absorption, by our tests.", "With spin–orbit coupling a gap in r²SCAN is usually too narrow, so it needn't be nearer the real one than the gap without.", "r²SCAN can choose the wrong magnetic order, or give one to a crystal that really has none."], "structure": {"cell": {"a": 10.857, "b": 10.76, "c": 7.683, "beta": 130.32}, "sites": [["Cs", "4e", 0, 0.1959, 0.25], ["Cm", "4e", 0, 0.7735, 0.25], ["W", "8f", 0.1908, 0.4974, 0.7275], ["O", "8f", 0.0235, 0.3949, 0.9721], ["O", "8f", 0.1367, 0.0765, 0.7019], ["O", "8f", 0.1842, 0.4341, 0.4312], ["O", "8f", 0.2298, 0.1554, 0.1368]], "relaxed_in": "r²SCAN", "starting_structure": "a guess, made by putting other elements into another crystal's structure, with its cell estimated from like compounds, by learned potentials and a fit to DFT's volumes"}, "values": {"refractive_index_at_long_wavelengths": 2.09, "electronic_permittivity": 4.36, "refractive_index_at_589_nm": 2.14, "refractive_index_at_589_nm_by_polarisation": {"at 60° from c": 2.1, "at 20° from a": 2.15, "along b": 2.16}, "birefringence_at_long_wavelengths": 0.055, "birefringence_at_589_nm": 0.06, "abbe_number": 32, "onset_of_direct_absorption_at_1_per_μm_eV": 5.06, "onset_above_band_gap_eV": 0.02, "onset_of_direct_absorption_at_10_per_μm_eV": 5.32, "direct_absorption_at_589_nm_per_μm": 0, "efficiency_of_an_ideal_solar_cell_0.5_μm_thick_by_direct_absorption_percent": 0.0}, "ground_state": {"method": "r²SCAN", "program": "dft", "energy_above_hull_meV_per_atom": 0, "magnetic_order": "antiferromagnetic"}, "notes_on_the_results": {"notes": ["Every transition is moved up by 1.35 eV, which makes the least direct gap 5.05 eV, as in HSE06. That is also its band gap, to within 0.02 eV.", "The transition across r²SCAN's least direct gap, at Γ, is weak: its Kane energy 2|p|²/m is 0.09 eV, as a mean over polarisations. The first transition at that point whose mean Kane energy is 1 eV or more lies 1.00 eV higher.", "The polarisations' onsets lie close together: their spread, from where one reaches 1 per μm to where all do, is 0.03 eV.", "Up to 12 eV, the mean ε₂, smoothed by 0.1 eV, has peaks of 7.3 at 6.7 eV and 4.8 at 10.9 eV.", "In a magnet one shift for all transitions is crude, and those within an ion's own shell, which colour many such crystals, are missing. If p, d or f levels of Cm and W form a band edge, spin–orbit coupling mixes them, which can brighten a weak or forbidden transition, though not one that parity forbids. r²SCAN misplaces the f levels of Cm, so the transitions from or to them are unreliable."]}, "run_times": {"this_property": ["HSE06 single point with band energies (24 atoms, 16 k-points, bands at 5 k-points, spin-polarised): 2.9 min on 16 vCPUs (AMD EPYC).", "r²SCAN single point with independent-particle optics, 2 runs (24 atoms, 5×5×5 k-mesh, spin-polarised): 1.7 min (1 k-point for the optics, 86 empty bands) and 29 min (117 empty bands, k·p interpolation between the k-points) on 16 vCPUs.", "Together these used 8.9 vCPU-hours."]}}